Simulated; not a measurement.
{"formula": "K4W2OCl10", "space_group": "I4/mmm", "property": "orbital make-up of the electronic states", "method": {"name": "r²SCAN+U+rVV10 (U = 3 eV on W), with Löwdin's projections of the states", "program": "our DFT code", "known_error": "In our tests on eleven compounds of Cr to Ni, VASP's U, which acts on other orbitals than our DFT code's, gave the d states 1 to 9 points more of the valence edge, in one made the lowest empty state another band's, and moved the d states' centre up by up to 0.4 eV and the anion's p down by up to 0.6 in the five where those were compared, while another choice of orbitals often changes a share by 10 to 60% of itself."}, "notes": ["Our DFT code projects the states on free atoms' orbitals, made orthogonal by Löwdin's method, and our own script averages over energy, so counts and shares are approximate.", "A shell's centre is the mean energy of the middle 80% of its filled states, over all its element's atoms, and its marks are the means around their 10% and 90% points. Its count includes its share of the bonds, so a formally empty shell has one too.", "What a shell has below the lowest energy that is counted, as in the 2s bands of N, O and F, is left out, so its count can be short.", "Energies are from the valence-band top, and states are counted down to −12 eV, or −17 for K 3p. A shell may have gaps between its marks, so its centre is a mean and needn't be a level. Weight in a distant band can pull a mark far out, and the centre too.", "The U lowers the filled states of the shell that it acts on and raises the empty ones, so these figures depend on its size.", "The shares of the highest filled and the lowest empty state are means over any states that are degenerate with them. Those within 0.3 eV can differ, since a flatter band nearby can outweigh that state.", "The rest of the states lies in shells that aren't named, such as most elements' outer s, or in no orbital, as between the atoms. Most metals' empty p shells aren't projected on, so their neighbours' counts and shares take in part of that weight.", "These states are calculated without spin–orbit coupling, which would split W 5d.", "The remaining notes are on the crystal's structure and ground state.", "The magnetic orders were compared without spin–orbit coupling, which is strong on W, and can change which is lowest.", "r²SCAN+U+rVV10 can choose the wrong magnetic order, or give one to a crystal that really has none."], "caution": "The crystal's structure or ground state is in some doubt; see the notes after the results.", "values": {"filled_shells": {"K 3p": {"electrons_per_atom": 6.0, "centre_eV": -12.91, "lower_mark_eV": -13.1, "upper_mark_eV": -12.7}, "W 5d": {"electrons_per_atom": 3.9, "centre_eV": -3.53, "lower_mark_eV": -6.1, "upper_mark_eV": -0.2}, "O 2p": {"electrons_per_atom": 4.7, "centre_eV": -5.63, "lower_mark_eV": -7.3, "upper_mark_eV": -2.8}, "Cl 3p": {"electrons_per_atom": 5.5, "centre_eV": -2.95, "lower_mark_eV": -4.6, "upper_mark_eV": -1.8}}, "shares_within_0.3_eV_of_the_valence_band_top_percent": {"W 5d": 62, "Cl 3p": 35, "the rest": 2}, "shares_within_0.3_eV_of_the_conduction_band_bottom_percent": {"W 5d": 57, "O 2p": 26, "Cl 3p": 12, "the rest": 5}, "shares_of_the_highest_filled_state_percent": {"W 5d": 60, "Cl 3p": 39, "the rest": 1}, "shares_of_the_lowest_empty_state_percent": {"W 5d": 57, "O 2p": 28, "Cl 3p": 11, "the rest": 5}}, "structure": {"cell": {"a": 7.071, "c": 17.477}, "sites": [["K", "4c", 0, 0.5, 0], ["K", "4d", 0, 0.5, 0.25], ["W", "4e", 0, 0, 0.1072], ["O", "2a", 0, 0, 0], ["Cl", "4e", 0, 0, 0.2453], ["Cl", "16m", 0.2429, 0.2429, 0.1127]], "relaxed_in": "r²SCAN+U+rVV10 (U = 3 eV on W)", "starting_structure": "a measured one from the Crystallography Open Database"}, "ground_state": {"method": "r²SCAN+U+rVV10", "program": "our DFT code", "energy_above_hull_meV_per_atom": 0, "magnetic_order": "antiferromagnetic"}, "notes_on_the_results": {"notes": ["The highest energy at which K 3p holds most of the states is −12.70 eV, and the next band begins 5.30 eV above that.", "The remaining notes are on the crystal's structure and ground state.", "The electrons with a U may settle in several states, and this is the lowest that a search found in this cell.", "The ground state's band edges weren't searched for again with spin–orbit coupling, so its gap with that may be too wide.", "The gap in r²SCAN+U+rVV10 may be too narrow, but a U on Mo or W can also open a gap in a crystal that is really a metal."]}, "run_times": {"this_property": ["Our DFT code, r²SCAN+U+rVV10 single point with density of states (34 atoms, 3×3×3 k-mesh, 294-point k-mesh for the density of states, spin-polarised): 2.9 min on 16 vCPUs (AMD EPYC)."]}}